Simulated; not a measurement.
{"series": "A vacancy of N, in a stack of amorphous SiO₂ between TiN(001) electrodes with 1.7 more O per nm², by its depth", "what_changes": "its depth", "about": "These values are gathered from the members' own records, and the series may have further members that aren't given here. A pair of members is compared in the methods that have both. The methods disagree on it if two put it in opposite orders, each by more than any stated margin, and it's otherwise too close to tell if one is within that margin. Signs are counted likewise. A percentage is null where the mean size is within the margin. Agreement between methods doesn't show that they're right.", "quantities": [{"quantity": "the formation energy at the electrode's Fermi level, with atoms from their elements, in eV", "methods_and_checks": ["Plane-wave PAW DFT, with waves that fade out about a cutoff of 510 eV and end at 561, a shifted 2×2×1 k-mesh and 0.2 eV of Gaussian smearing, extrapolated to none. The meta-GGA r²SCAN relaxed all the atoms, and so did the screened hybrid HSE06 for a defect that was put over 3.5 Å into the oxide. The other values, with the meta-GGA LAK's and the GGA PBEsol's, are single points on r²SCAN's structures. Each functional's last run had a search for lower electronic states, and a free spin unless a note says otherwise. A hybrid gives the oxide the widest gap of these, and is the least suited to the metal. Against 10 measured barriers for electrons, in stacks with stoichiometric interfaces, HSE06 was 1.34 eV off on average (42% of their size), mostly too low. That failed our check, as it did no better between like cases than predicting no change. Against 8 measured barriers for electrons, in stacks with oxidised interfaces, HSE06 was 0.80 eV off on average (25% of their size), mostly too low. That failed our check, as it did no better between like cases than predicting no change. A defect's shift of the barrier had the measured sign in 9 of 9 cases in HSE06, as a median over sites, though 7 of those medians were under 0.1 eV. No formation energy or size of a shift was checked. The members also differ in their sites' own bonding. The cell is neutral, so any charge on the defect comes from the electrodes, whose Fermi level sets it. Every value is for this cell's 8.6 × 10¹³ defects per cm², with no correction to a lone defect. Inside the oxide that density favours smaller charges, lowers a positive defect's levels and raises a negative one's. No value has vibrations or temperature."], "members": [{"member": "4.2 Å inside the electrode from interface 1, where N61 had six Ti", "HSE06": 2.74, "LAK": 2.97, "r²SCAN": 3.16, "PBEsol": 2.98}, {"member": "in the electrode's outer plane at interface 1, where N113 had five Ti", "HSE06": 2.65, "LAK": 3.04, "r²SCAN": 3.03, "PBEsol": 2.71}], "agreement": {"margin": 0.05, "all methods": {"on_each_member's_sign": {"agree": 2, "disagree": 0}, "on_each_pair's_order": {"agree": 0, "disagree": 1}}, "LAK against HSE06": {"on_each_member's_sign": {"agree": 2, "disagree": 0}, "on_each_pair's_order": {"agree": 0, "disagree": 1}, "mean_difference": 0.31, "mean_absolute_difference_as_percent_of_the_mean_size": 11.5, "mean_absolute_difference_in_changes_between_members_as_percent_of_their_mean_size": 177.8}, "r²SCAN against HSE06": {"on_each_member's_sign": {"agree": 2, "disagree": 0}, "on_each_pair's_order": {"agree": 1, "disagree": 0}, "mean_difference": 0.4, "mean_absolute_difference_as_percent_of_the_mean_size": 14.8, "mean_absolute_difference_in_changes_between_members_as_percent_of_their_mean_size": 44.4}, "PBEsol against HSE06": {"on_each_member's_sign": {"agree": 2, "disagree": 0}, "on_each_pair's_order": {"agree": 1, "disagree": 0}, "mean_difference": 0.15, "mean_absolute_difference_as_percent_of_the_mean_size": 5.6, "mean_absolute_difference_in_changes_between_members_as_percent_of_their_mean_size": 200.0}}}, {"quantity": "the shift of the electron barrier at the nearer interface, in eV", "methods_and_checks": ["Plane-wave PAW DFT, with waves that fade out about a cutoff of 510 eV and end at 561, a shifted 2×2×1 k-mesh and 0.2 eV of Gaussian smearing, extrapolated to none. The meta-GGA r²SCAN relaxed all the atoms, and so did the screened hybrid HSE06 for a defect that was put over 3.5 Å into the oxide. The other values, with the meta-GGA LAK's and the GGA PBEsol's, are single points on r²SCAN's structures. Each functional's last run had a search for lower electronic states, and a free spin unless a note says otherwise. A hybrid gives the oxide the widest gap of these, and is the least suited to the metal. Against 10 measured barriers for electrons, in stacks with stoichiometric interfaces, HSE06 was 1.34 eV off on average (42% of their size), mostly too low. That failed our check, as it did no better between like cases than predicting no change. Against 8 measured barriers for electrons, in stacks with oxidised interfaces, HSE06 was 0.80 eV off on average (25% of their size), mostly too low. That failed our check, as it did no better between like cases than predicting no change. A defect's shift of the barrier had the measured sign in 9 of 9 cases in HSE06, as a median over sites, though 7 of those medians were under 0.1 eV. No formation energy or size of a shift was checked. The members also differ in their sites' own bonding. The cell is neutral, so any charge on the defect comes from the electrodes, whose Fermi level sets it. Every value is for this cell's 8.6 × 10¹³ defects per cm², with no correction to a lone defect. Inside the oxide that density favours smaller charges, lowers a positive defect's levels and raises a negative one's. No value has vibrations or temperature."], "members": [{"member": "4.2 Å inside the electrode from interface 1, where N61 had six Ti", "HSE06": 0.0, "LAK": 0.0, "r²SCAN": 0.0, "PBEsol": 0.0}, {"member": "in the electrode's outer plane at interface 1, where N113 had five Ti", "HSE06": -0.02, "LAK": -0.02, "r²SCAN": -0.02, "PBEsol": -0.02}], "agreement": {"margin": 0.02, "all methods": {"on_each_member's_sign": {"agree": 0, "disagree": 0, "too_close_to_tell": 2}, "on_each_pair's_order": {"agree": 0, "disagree": 0, "too_close_to_tell": 1}}, "LAK against HSE06": {"on_each_member's_sign": {"agree": 0, "disagree": 0, "too_close_to_tell": 2}, "on_each_pair's_order": {"agree": 0, "disagree": 0, "too_close_to_tell": 1}, "mean_difference": 0.0, "mean_absolute_difference_as_percent_of_the_mean_size": null, "mean_absolute_difference_in_changes_between_members_as_percent_of_their_mean_size": null}, "r²SCAN against HSE06": {"on_each_member's_sign": {"agree": 0, "disagree": 0, "too_close_to_tell": 2}, "on_each_pair's_order": {"agree": 0, "disagree": 0, "too_close_to_tell": 1}, "mean_difference": 0.0, "mean_absolute_difference_as_percent_of_the_mean_size": null, "mean_absolute_difference_in_changes_between_members_as_percent_of_their_mean_size": null}, "PBEsol against HSE06": {"on_each_member's_sign": {"agree": 0, "disagree": 0, "too_close_to_tell": 2}, "on_each_pair's_order": {"agree": 0, "disagree": 0, "too_close_to_tell": 1}, "mean_difference": 0.0, "mean_absolute_difference_as_percent_of_the_mean_size": null, "mean_absolute_difference_in_changes_between_members_as_percent_of_their_mean_size": null}}}]}